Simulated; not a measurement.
{"formula": "BaSm2ZnO5", "space_group": "Pnma", "property": "the electronic and static permittivities, Born charges and optical vibrations at Γ", "method": {"name": "the dielectric response, starting from the crystal as relaxed in PBEsol", "program": "our DFT code", "run_in": "PBEsol", "as_run": ["Our DFT code calculated the response to a field and the vibrations at Γ by perturbation theory in PBEsol, for the relaxed crystal."], "by_quantity": ["birefringence: PBEsol, of the electrons alone, at long wavelengths; in size", "refractive index: PBEsol, of the electrons alone, at long wavelengths"], "in_general": "Perturbation theory gives the electronic permittivity and, except in most magnets, the Born charges. Where it can't take the ground state's functional, another stands in. Harmonic vibrations give the ions' part. Against measurements, r²SCAN's electronic permittivity was typically 5% off (HSE06's 2%), at worst 31% high or 66% low, and the top frequency 3%. Across 120 crystals, r²SCAN's static permittivity was typically 4% off below 20, and 21% above. Our DFT code gives the electrons' response and force constants. A repeat uses VASP. Our own scripts take slopes where runs give only forces or Berry phases, impose symmetry and sum rules, find the modes, and apply Gonze and Lee's formulas.", "caveats": ["Our PAW files hold the 4f electrons of Sm in the core, as those of a trivalent ion, so its 4f moments and levels are left out unless a method treats that shell by name."]}, "notes": ["Our DFT code calculated the response to a field and the vibrations at Γ by perturbation theory in PBEsol, for the relaxed crystal."], "structure": {"cell": {"a": 12.475, "b": 5.769, "c": 7.16}, "sites": [["Ba", "4c", 0.0982, 0.25, 0.0774], ["Sm", "4c", 0.2073, 0.25, 0.6189], ["Sm", "4c", 0.425, 0.25, 0.8995], ["Zn", "4c", 0.3495, 0.25, 0.3091], ["O", "4c", 0.4017, 0.25, 0.5684], ["O", "8d", 0.0649, 0.506, 0.6694], ["O", "8d", 0.2241, 0.0047, 0.3532]], "relaxed_in": "PBEsol", "starting_structure": "a measured one from the Crystallography Open Database"}, "values": {"electronic_permittivity": 4.75, "static_permittivity": 23.9, "refractive_index": 2.179, "birefringence": 0.033, "lowest_optical_vibration_at_Γ_in_cm⁻¹": 46, "highest_vibration_at_Γ_without_the_longitudinal_shift_in_cm⁻¹": 579, "highest_vibration_at_Γ_with_the_longitudinal_shift_in_cm⁻¹": 581}, "notes_on_the_results": {"notes": ["Electronic permittivity ε∞, with the ions held: 4.82 along a, 4.74 along b and 4.68 along c, with a mean of 4.75. Well below the gap and above the vibrations, the mean gives a refractive index of 2.179, and the birefringence is 0.033.", "Born charges in e, as means over directions, with their range over an element's sites: Ba +2.82, Sm +3.83 to +3.92, Zn +2.09, O −2.58 to −2.49.", "Static permittivity, with the ions free and the cell held: 21.8 along a, 29.1 along b and 20.8 along c, with a mean of 23.9. Of the 19.2 that the ions add to the mean, 3.02 comes from the vibration at 66 cm⁻¹ (kinetic energy 68% O and 25% Ba), 2.19 from that at 295 cm⁻¹ (81% O and 10% Sm) and 2.03 from that at 198 cm⁻¹ (89% O). The lowest vibration that adds 0.1 or more is at 64 cm⁻¹ (76% Ba and 19% Sm), and adds 0.58. The polar vibrations' mean frequency, weighted by what each adds and taken over inverse squares, is 109 cm⁻¹.", "Optical vibrations at Γ, without the longitudinal shift, run from 46 to 579 cm⁻¹, and number 105. The lowest one's kinetic energy is 41% Sm, 31% Ba and 24% O, and the highest one's 99% O. With the field that a long polar wave brings, the highest frequency in any direction is 581 cm⁻¹."]}, "run_times": {"this_calculation": ["Our DFT code, PBEsol DFPT Γ-point phonons, permittivity and Born charges with their ground state (36 atoms, 36 k-points, 144-point k-mesh for the field's response in a reduced basis): 16 min on 16 vCPUs (AMD EPYC)."]}}